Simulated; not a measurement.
{"formula": "Bi2(SeO4)(TeO3)2", "space_group": "C2/c", "property": "refractive index and optical absorption", "method": {"name": "r²SCAN with spin–orbit coupling, by independent particles, with the shift that would give HSE06's gap without the coupling, and without excitons, local fields or phonons", "program": "dft", "known_error": "In our tests it missed 15 measured gaps of compounds of Tl, Pb or Bi by 0.4 eV on average, mostly too low, and eight refractive indices were 4% too high."}, "notes": ["Each transition is smeared by 0.1 eV, which limits how well an onset is placed.", "Local fields, which are strong in a molecule or a molecular ion, would lower the index most along its bonds, and can halve the birefringence.", "The remaining notes are on the crystal's structure and ground state.", "With spin–orbit coupling a gap in r²SCAN is usually too narrow, so it needn't be nearer the real one than the gap without."], "caution": "The crystal's structure or ground state is in some doubt; see the notes after the results.", "structure": {"cell": {"a": 16.073, "b": 7.671, "c": 8.178, "beta": 112.18}, "sites": [["Bi", "8f", 0.184, 0.1519, 0.1485], ["Te", "8f", 0.1165, 0.4293, 0.4641], ["Se", "4e", 0, 0.9019, 0.25], ["O", "8f", 0.0146, 0.2195, 0.9253], ["O", "8f", 0.0916, 0.0226, 0.309], ["O", "8f", 0.1302, 0.3753, 0.2495], ["O", "8f", 0.1954, 0.2711, 0.6201], ["O", "8f", 0.2012, 0.3857, 0.0039]], "relaxed_in": "r²SCAN", "starting_structure": "a measured one from the Crystallography Open Database"}, "values": {"refractive_index_at_long_wavelengths": 2.08, "electronic_permittivity": 4.31, "refractive_index_at_589_nm": 2.14, "refractive_index_at_589_nm_by_polarisation": {"at 8° from a": 2.08, "along b": 2.11, "nearly perpendicular to the ab plane": 2.21}, "birefringence_at_long_wavelengths": 0.114, "birefringence_at_589_nm": 0.128, "abbe_number": 24, "onset_of_direct_absorption_at_1_per_μm_eV": 4.68, "onset_above_band_gap_eV": 0.15, "onset_of_direct_absorption_at_10_per_μm_eV": 4.76, "direct_absorption_at_589_nm_per_μm": 0, "efficiency_of_an_ideal_solar_cell_0.5_μm_thick_by_direct_absorption_percent": 0.0}, "ground_state": {"method": "r²SCAN", "program": "dft", "energy_above_hull_meV_per_atom": 21, "magnetic_order": "none"}, "notes_on_the_results": {"notes": ["Every transition is moved up by 0.93 eV, which without the coupling would make the least direct gap 4.97 eV, as in HSE06. The coupling narrows r²SCAN's least direct gap by 0.28 eV, to 3.75 eV, which the shift makes 4.68 eV. It narrows r²SCAN's band gap by 0.31 eV, and the same change turns the 4.85 eV in HSE06 into 4.54 eV.", "Up to 12 eV, the mean ε₂, smoothed, has a peak of 5.5 at 6.7 eV.", "Without the coupling, by the same functional and shift, absorption would reach 1 per μm at 4.97 eV, which is 0.12 eV above its band gap of 4.85 eV; the index at 589 nm would be 2.10; the Abbe number would be 27.7; a film's efficiency would be 0.0%.", "The remaining notes are on the crystal's structure and ground state.", "The ground state's band edges weren't searched for again with spin–orbit coupling, so its gap with that may be too wide.", "Without spin–orbit coupling, a wide gap in r²SCAN of an oxide of Bi is typically within about 10% of the measured edge of absorption."]}, "run_times": {"this_property": ["r²SCAN single point (30 atoms, 3×3×3 k-mesh): 19 s on 4 vCPUs (AMD EPYC).", "HSE06 single point with band energies (30 atoms, 15 k-points, bands at 4 k-points): 47 s on 16 vCPUs (AMD EPYC).", "r²SCAN+SOC single point with band energies (30 atoms, 3×3×3 k-mesh, with a search for the band edges over many further k-points): 30 s on 16 vCPUs (AMD EPYC).", "r²SCAN+SOC single point with independent-particle optics (30 atoms, 48 k-points, 384-point k-mesh for the optics, 194 empty bands): 45 min on 32 vCPUs (AMD EPYC).", "r²SCAN single point with independent-particle optics, 2 runs (30 atoms, 48 k-points, 97 empty bands): 3.2 min (384-point k-mesh for the optics) and 4.6 min on 16 vCPUs (AMD EPYC).", "Together these used 26 vCPU-hours."]}}